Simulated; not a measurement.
{"formula": "Sr2AuGa3Sn4", "space_group": "P-4m2", "property": "Mössbauer parameters", "of": {"nucleus": "119Sn"}, "method": {"name": "r²SCAN", "program": "dft", "known_error": "In our tests its isomer shifts missed 27 measured ones by 0.12 mm/s on average, and its splittings were typically a quarter off, and too large for tin(II)."}, "notes": ["The parameters are for atoms at rest. Velocities are for the γ ray of 23.87 keV. The splitting has the sign of eQVzz, for the excited level's tabulated quadrupole moment Q of −132 mb (Stone, IAEA, INDC(NDS)-0833, 2021). A site's number counts its element's sites in the structure's order.", "The isomer shift is against CaSnO₃ or SnO₂, from the density at the nucleus by a straight line that is fitted to the measured shifts of 27 sites. How well it ranks similar crystals hasn't been tested.", "Spin–orbit coupling is left out, which can move the gradients at and beside Au and Sn. In our tests it moved some heavy elements' by next to nothing, and Bi's in Bi₂Se₃ by over half.", "The remaining notes are on the crystal's structure and ground state.", "r²SCAN puts grey tin, the reference for Sn, about 0.1 eV per atom too far below white tin, the metal (against the real difference in Mehl et al., arXiv:2010.07168). So a metal's formation energy can be about 0.1 eV too high for each Sn atom, as our fit to measured intermetallics also finds, with a wide scatter. That changes its energy above the hull only where elemental Sn is a competing phase."], "structure": {"cell": {"a": 4.938, "c": 10.651}, "sites": [["Sr", "2g", 0, 0.5, 0.2318], ["Au", "1a", 0, 0, 0], ["Ga", "1b", 0.5, 0.5, 0], ["Ga", "2g", 0, 0.5, 0.6259], ["Sn", "1c", 0.5, 0.5, 0.5], ["Sn", "1d", 0, 0, 0.5], ["Sn", "2g", 0, 0.5, 0.8752]], "relaxed_in": "r²SCAN", "starting_structure": "a calculated one from the Alexandria database"}, "values": {"sites": {"Sn1": {"isomer_shift_mm_per_s": 2.42, "quadrupole_splitting_mm_per_s": 1.11, "Vzz_1e21_V_per_m2": -13.4, "asymmetry": 0, "Vzz_axis": "along c"}, "Sn2": {"isomer_shift_mm_per_s": 2.41, "quadrupole_splitting_mm_per_s": 1.22, "Vzz_1e21_V_per_m2": -14.7, "asymmetry": 0, "Vzz_axis": "along c"}, "Sn3": {"isomer_shift_mm_per_s": 1.87, "quadrupole_splitting_mm_per_s": -0.48, "Vzz_1e21_V_per_m2": 5.46, "asymmetry": 0.63, "Vzz_axis": "at right angles to c"}}, "mean_isomer_shift_mm_per_s": 2.14}, "ground_state": {"method": "r²SCAN", "program": "dft", "energy_above_hull_meV_per_atom": 84, "magnetic_order": "none"}, "notes_on_the_results": {"notes": ["By Löwdin's projections, Sn1's valence shell holds 1.39 s and 2.49 p electrons, of which the p orbital along the axis of Vzz holds 0.98 electrons, and the two across it 0.76 each on average; Sn2's valence shell holds 1.39 s and 2.50 p electrons, of which the p orbital along the axis of Vzz holds 0.98 electrons, and the two across it 0.76 each on average; Sn3's valence shell holds 1.28 s and 2.85 p electrons, of which the p orbital along the axis of Vzz holds 0.86 electrons, and the two across it 0.99 each on average. These counts move charge from anions to cations, so they compare only between sites with like neighbours, and to about 0.03 electron. In our tests such counts followed large changes of a gradient, but not always those of about 10%. In a few test crystals an s electron was worth about +3.6 mm/s of shift, and a p electron −0.4."]}, "run_times": {"this_property": ["r²SCAN single point with electric field gradients, 2 runs (10 atoms): 18 s (726 k-points) and 33 s (1,568 k-points) on 16 vCPUs (AMD EPYC).", "r²SCAN single point (10 atoms, 384 k-points): 44 s on 4 vCPUs (AMD EPYC).", "Together these used 17 vCPU-minutes."]}}